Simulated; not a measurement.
{"formula": "LaY2Ga6", "space_group": "P6/mmm", "property": "optical response and colour of a metal", "method": {"name": "r²SCAN", "program": "dft", "known_error": "In our tests on 21 metals, its reflectance near 633 nm missed the measured one by 4 percentage points in the median, but by 19 to 28 in copper, TiN and AuAl₂, and in an earlier test by 38 in VN."}, "notes": ["The spectrum is that of independent particles, without local fields or spin–orbit coupling. The free electrons' damping isn't calculated, but taken as 0.1 eV. The transitions between bands are smeared by 0.1 eV, and their lifetimes, which would smooth peaks and dips, are left out.", "A reflectance is a flat surface's at normal incidence, and the colour is that of its mirror reflection in daylight. They and ε are means over polarisations. The film is free-standing and has that mean ε, and the sunlight is AM1.5G. The sphere is far smaller than the wavelength, and a value for a range is a mean over photon energy. The dip is the lowest clear local minimum from 390 to 750 nm, and its place is only rough.", "r²SCAN misplaces the f levels of La, so the transitions from or to them are unreliable.", "The lowest plasmon is taken as the first energy at which ε₁ rises through zero with an ε₂ under 2, or under 5 if that zero is sharp. The strongest peak of energy loss can lie far higher. Over 8 eV ε₁ often grazes zero, so the plasmon can be many eV wide, and another zero could have counted. Its energy hasn't been tested against measurement."], "structure": {"cell": {"a": 7.307, "c": 4.26}, "sites": [["La", "1a", 0, 0, 0], ["Y", "2c", "1/3", "2/3", 0], ["Ga", "6k", 0.3356, 0, 0.5]], "relaxed_in": "r²SCAN", "starting_structure": "a calculated one from the Alexandria database"}, "values": {"unscreened_plasma_energy_of_free_electrons_eV": 4.18, "least_unscreened_plasma_energy_over_polarisations_eV": 3.79, "polarisation_of_plasmon_and_onset": "across c", "lowest_plasmon_eV": 13.68, "interband_onset_eV": null, "reflectance_percent": {"450 nm": 42, "550 nm": 46, "633 nm": 55, "650 nm": 55}, "permittivity_at_633_nm": {"ε1": 0.51, "ε2": 21}, "dip_in_reflectance": {"wavelength_nm": 490, "reflectance_percent": 42}, "interband_ε2": {"0.5 eV": 10, "0.75 eV": 9.3, "1 eV": 10, "1.25 eV": 14, "1.5 eV": 20, "2 eV": 20, "3 eV": 16, "5 eV": 9.4}, "colour_CIELAB": {"L*": 74, "a*": 6, "b*": 5, "C*": 8}, "sunlight_absorbed_by_an_opaque_piece_percent": 50, "daylight_through_a_10_nm_film_percent": 29, "width_of_hyperbolic_range_eV": 0.0, "absorption_of_a_small_sphere_in_water_um2_per_um3": {"400 to 700 nm": 14, "700 to 1350 nm": 5.3}, "mean_interband_ε2_from_800_to_2500_nm": 12}, "ground_state": {"method": "r²SCAN", "program": "dft", "energy_above_hull_meV_per_atom": 11, "magnetic_order": "none"}, "notes_on_the_results": {"notes": ["The free electrons' plasma energy is 4.18 eV (4.4 across c and 3.8 along c). The plasmon is given for light polarised across c, where the crystal conducts best. That polarisation's ε₁ first rises through zero at 0.90 eV, but with an ε₂ of 10 that is too damped to count as a plasmon. The lowest zero that is sharp, or has little loss, is the plasmon at 13.68 eV.", "Up to 8 eV, the mean ε₂ of the transitions between bands has local peaks of 23 at 1.8 eV and 17 at 3.2 eV. For light polarised across c, the ε₂ of the transitions between bands is already over 1 at 0.3 eV, the lowest energy that is looked at, so no onset is given. A clear window, in which it stays under 1 just above the plasmon, is looked for only where the plasmon lies under 5 eV.", "At 633 nm, by axis, ε is −0.50 + 21i across c and 2.5 + 23i along c.", "Between 0.5 and 5 eV, a small sphere of it in water absorbs with its most prominent peak at 0.87 eV, where its cross-section for each volume is 8.1 μm² per μm³ and ε is −2.4 + 10i for the polarisation that absorbs most. By 5 eV that cross-section has risen further, to 54. The sphere's plasmon needs ε₁ near −3.5 and a small ε₂.", "From 3.32 eV to 4.16 eV, ε₁ is negative for one polarisation and positive for another, and that is the widest of several such stretches. But to count as hyperbolic it has to be larger in size than ε₂ in both, and no such range is 0.05 eV wide. Within that stretch it comes nearest at 3.88 eV, where ε is −4.1 + 14i across c and 2.7 + 11i along c."]}, "run_times": {"this_property": ["r²SCAN single point with independent-particle optics (9 atoms, 360 k-points, 135 bands, k·p interpolation between the k-points): 84 s on 4 vCPUs (AMD EPYC)."]}}